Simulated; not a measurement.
{"formula": "C14H14N2O2S", "space_group": "P-1", "property": "spin–orbit splittings at the band edges", "method": {"name": "r²SCAN with spin–orbit coupling", "program": "dft", "known_error": "In our tests on 11 semiconductors with no atom heavier than tellurium, r²SCAN's split-off energies were typically 5% under the measured ones (in Carrier and Wei, arXiv:cond-mat/0403409), while its gaps are usually too narrow, and its spin splittings have had only one test against measurement (Sakano et al., arXiv:1205.3005)."}, "notes": ["The bands, and so the gap, were made self-consistent with spin–orbit coupling, with no atom moved.", "The crystal has an inversion, which with time reversal keeps every level twofold, so no band's spins are split.", "Coordinates of k are in the reciprocal axes of the conventional cell.", "The remaining notes are on the crystal's structure and ground state.", "In a crystal of molecules, the gap in r²SCAN+rVV10 was typically 35 to 45% narrower than by G₀W₀ in our tests."], "values": {"r²SCAN_gap_without_the_coupling_eV": 2.69, "r²SCAN_gap_with_the_coupling_eV": 2.69, "valence_top_at": "near k = (0.33, −0.08, 0.5)", "conduction_bottom_at": "Γ", "valence_spin_splitting_meV": 0, "valence_spin_splitting_coefficient_α_eV_Å": 0, "conduction_spin_splitting_meV": 0, "conduction_spin_splitting_coefficient_α_eV_Å": 0}, "structure": {"cell": {"a": 6.415, "b": 9.468, "c": 10.622, "alpha": 78.79, "beta": 80.5, "gamma": 85.03}, "sites": [["C", "2i", 0.0016, 0.2581, 0.1602], ["C", "2i", 0.093, 0.1183, 0.1639], ["C", "2i", 0.0872, 0.3551, 0.2195], ["C", "2i", 0.1079, 0.7955, 0.4631], ["C", "2i", 0.2098, 0.6539, 0.4303], ["C", "2i", 0.2762, 0.5723, 0.8959], ["C", "2i", 0.2675, 0.0767, 0.2258], ["C", "2i", 0.2617, 0.3115, 0.2816], ["C", "2i", 0.3356, 0.7122, 0.183], ["C", "2i", 0.3554, 0.1718, 0.2858], ["C", "2i", 0.3776, 0.6891, 0.3132], ["C", "2i", 0.4189, 0.2804, 0.681], ["C", "2i", 0.4623, 0.8793, 0.6506], ["C", "2i", 0.5055, 0.7601, 0.0937], ["H", "2i", 0.0233, 0.0437, 0.1195], ["H", "2i", 0.0177, 0.4638, 0.2172], ["H", "2i", 0.0852, 0.5961, 0.4072], ["H", "2i", 0.1454, 0.9639, 0.5524], ["H", "2i", 0.178, 0.4852, 0.95], ["H", "2i", 0.1843, 0.6972, 0.1564], ["H", "2i", 0.2778, 0.5904, 0.5124], ["H", "2i", 0.3223, 0.5576, 0.7953], ["H", "2i", 0.3378, -0.0318, 0.2283], ["H", "2i", 0.328, 0.3866, 0.3273], ["H", "2i", 0.4168, 0.572, 0.9403], ["H", "2i", 0.3453, 0.2814, 0.5965], ["H", "2i", 0.3983, 0.9891, 0.6572], ["H", "2i", 0.516, 0.788, -0.0106], ["O", "2i", 0.052, 0.1474, 0.5813], ["O", "2i", 0.1689, 0.7094, 0.9018], ["N", "2i", 0.2057, 0.863, 0.5357], ["N", "2i", 0.3781, 0.8004, 0.589], ["S", "2i", 0.2829, 0.2218, 0.8324]], "relaxed_in": "r²SCAN+rVV10", "starting_structure": "a measured one from the Crystallography Open Database"}, "ground_state": {"method": "r²SCAN+rVV10", "program": "dft", "energy_above_hull_meV_per_atom": 237, "magnetic_order": "none"}, "notes_on_the_results": {"notes": ["Without the coupling, neither edge is a threefold level that lies clear of the other bands, so no split-off energy is given.", "The remaining notes are on the crystal's structure and ground state.", "Its volume ends 8% smaller than in the measured structure from which it began. The calculation leaves out thermal and zero-point expansion."]}, "run_times": {"this_property": ["r²SCAN single point, 2 runs (66 atoms): 12 s (18 k-points) and 20 s (72 k-points) on 16 vCPUs.", "r²SCAN single point with band energies, 2 runs (66 atoms, 18 k-points): 12 s (bands at 14 k-points) and 19 s (bands at 75 k-points) on 16 vCPUs (AMD EPYC).", "r²SCAN+SOC single point with band energies (66 atoms, 18 k-points, with a search for the band edges over many further k-points): 33 s on 16 vCPUs (AMD EPYC).", "Together these used 26 vCPU-minutes."]}}